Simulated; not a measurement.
{"formula": "GdOs2", "space_group": "P6_3/mmc", "property": "magnetic ground state among collinear orders", "method": {"name": "r²SCAN", "program": "dft", "known_error": "On compounds whose moments are Gd's in our tests, it told rightly whether a magnet has a net moment or is an antiferromagnet in 74 of 88, and gave a net moment to 14 of the 68 antiferromagnets. Its competing phases and elements may have used one too. Put on one zero, their energies agreed within 0.13 meV per atom in nine of ten, but about one magnetic run in fifty ended in another state."}, "notes": ["The moments are spins alone, and a site's is that within a sphere whose radius is about 0.4 of its atom's shortest bond.", "A label such as Os1 counts that element's sites, in the structure's order.", "The values with spin–orbit coupling rest on a further run, with no atom moved and the spins started along c. All the others leave it out.", "The polarisation is averaged over about 0.1 eV.", "r²SCAN can choose the wrong magnetic order in a metal."], "caution": "Some of these results are doubtful; see the notes after them.", "structure": {"cell": {"a": 5.289, "c": 8.96}, "sites": [["Gd", "4f", "1/3", "2/3", 0.0658], ["Os", "2a", 0, 0, 0], ["Os", "6h", 0.8295, 0.659, 0.25]], "relaxed_in": "r²SCAN", "starting_structure": "a measured one from the Crystallography Open Database"}, "values": {"magnetic_order": "ferromagnetic", "kind_of_order_is_decided_in_this_method": true, "net_moment_μB_per_formula_unit": 6.65, "magnetisation_T": 1.43, "site_moments_μB": {"Gd": 7.1, "Os1": -0.27, "Os2": -0.3}, "spin_polarisation_at_fermi_level_percent": 14, "with_spin_orbit": {"sizes_of_spin_moments_μB": {"Gd": 7.07, "Os": 0.24}, "net_spin_moment_μB_per_formula_unit": 6.73}, "without_it_on_the_same_k_points": {"sizes_of_spin_moments_μB": {"Gd": 7.11, "Os": 0.26}, "net_spin_moment_μB_per_formula_unit": 6.74}, "list_of_orders": [{"order": "parallel spins", "energy_meV_per_magnetic_atom": 0}, {"order": "spins opposed in all of the Gd–Gd pairs at 3.27 Å, none at 3.30 Å and 1/3 at 6.23 Å", "energy_meV_per_magnetic_atom": 18.0}, {"order": "spins opposed in 1/3 of the Gd–Gd pairs at 3.27 Å, none at 3.30 Å and 2/3 at 6.23 Å", "energy_meV_per_magnetic_atom": 26}, {"order": "spins opposed in 2/3 of the Gd–Gd pairs at 3.27 Å, all at 3.30 Å and 2/9 at 6.23 Å", "energy_meV_per_magnetic_atom": 27}]}, "measured": ["Measured: saturation moment per atom 2.24 μB.", "Measured: saturation moment per atom 2.23 μB (MgZn2 type, 0 K)."], "ground_state": {"method": "r²SCAN", "program": "dft", "energy_above_hull_meV_per_atom": 0}, "notes_on_the_results": {"notes": ["By their coarse meshes of k-points, the list's energies can be several meV off.", "Learned potentials relaxed some other structures of this formula and put them higher, and DFT didn't calculate them, so one may still be lower.", "The opposed moments on Os are too small to count in the order's name, and over 0.5 μB they would make it ferrimagnetic.", "This is the lowest state found from nine collinear starts. The list's distances and energies, per Gd, are from rougher runs with fewer k-points, on the structure relaxed from parallel spins. With the two compared states relaxed and with the full k-points, the best other state lies 17.1 meV per Gd higher. The list leaves out further states, from +27 up."]}}